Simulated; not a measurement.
{"formula": "AcAgS2", "space_group": "P-42_1m", "property": "relaxed structure and formation energy", "method": {"name": "r²SCAN+rVV10", "program": "dft", "known_error": "On compounds with a large volume per atom in our tests, it missed measured formation enthalpies by 0.06 eV per atom and volumes by 1.7% on average."}, "notes": ["A learned potential took the relaxation's first steps, and DFT finished it. No distortion of lower symmetry was looked for, except any that an order of spins or orbitals brings, so the crystal may be unstable against one.", "The values with spin–orbit coupling rest on a further run, with no atom moved. All the others leave it out.", "The hull is built from a list of measured and predicted phases of these elements, in the same method. Most of those were relaxed by a learned potential and then loosely by DFT, which in a few left the potential's cell as it was.", "In our tests the cohesive energies of 22 transition metals missed by 0.4 eV per atom on average, and a compound carries its elements' errors in proportion.", "The formation energy is relative to fcc Ag, fcc Ac and orthorhombic S₈.", "Actinium has no stable isotope, so this crystal is radioactive.", "r²SCAN+rVV10 puts Cu's and Ag's filled d levels too high, so such a compound's gap is typically 0.6 to 1.1 eV too narrow, and can close."], "values": {"formation_energy_eV_per_atom": -1.593, "energy_above_hull_meV_per_atom": 94, "cohesive_energy_eV_per_atom": 4.88, "band_gap_eV": 1.62, "gap_is_direct": true, "least_direct_gap_eV": 1.62, "density_g_per_cm3": 6.19, "volume_Å3_per_atom": 26.74, "magnetic_order": "none", "formation_energy_with_spin_orbit_eV_per_atom": -1.588, "band_gap_with_spin_orbit_eV": 1.62, "least_direct_gap_with_spin_orbit_eV": 1.62, "dimensions_of_bonding": 3, "is_polar": false, "nearest_neighbours_Å": {"Ag–S": 2.65, "Ac–S": 2.94}, "neighbours": {"Ag": "4 S at 2.65 Å and 4 Ac at 3.67 Å", "Ac": "6 S (2 at 2.94, 2 at 2.97 and 2 at 3.00 Å) and 4 Ag at 3.67 Å [AcS₆ octahedron, angles 80 to 99°]", "S": "2 Ag at 2.65 Å (132° apart) and 3 Ac (1 at 2.94, 1 at 2.97 and 1 at 3.00 Å)"}, "lowest_mixture_of_other_formulas": [{"formula": "AcS2", "space_group": "Pnma", "share_of_atoms": 0.75, "formation_energy_eV_per_atom": -2.207, "structure_is_by_analogy": true}, {"formula": "Ag", "share_of_atoms": 0.25}], "energy_above_that_mixture_meV_per_atom": 63}, "structure": {"cell": {"a": 6.851, "c": 4.558}, "sites": [["Ag", "2a", 0, 0, 0], ["Ac", "2c", 0, 0.5, 0.2918], ["S", "4e", 0.1993, 0.6993, 0.7876]], "relaxed_in": "r²SCAN+rVV10", "before_relaxation": {"source": "a calculated one, made by putting other elements into a structure from the Materials Project or the Crystallography Open Database and relaxing it with the learned potential PET-OMat", "space_group": "P-42_1m", "cell": {"a": 6.879, "c": 4.606}, "sites": [["Ag", "2a", 0, 0, 0], ["Ac", "2c", 0, 0.5, 0.2877], ["S", "4e", 0.1985, 0.6985, 0.7852]]}}, "notes_on_the_results": {"notes": ["Through its 4 S, Ag shares edges with 4 Ac, and corners with 4 Ag (Ag–S–Ag 132°) and 4 Ac. Through its 6 S, Ac shares edges with 4 Ag and 2 Ac, and corners with 4 Ag and 8 Ac (Ac–S–Ac 123 to 137°).", "The crystal lies 94 meV per atom above another structure of this formula, one from Alexandria in space group P2_1/c. That structure has a formation energy of −1.686 eV per atom and 24.1 Å³ per atom, and is listed with 16 atoms in its primitive cell. On its own mesh of k-points, that structure's gap is 1.8 eV in r²SCAN+rVV10.", "No moments survive from a start with parallel spins.", "The band gap is direct, at Γ."]}, "run_times": {"relaxation_and_ground_state": ["r²SCAN+rVV10 single point, 3 runs (8 atoms): from 17 s (24 k-points) to 53 s (48 k-points, spin-polarised) on 4 vCPUs (Intel Xeon), summing to 1.8 min.", "r²SCAN+rVV10 relaxation (8 atoms, 48 k-points, 5 steps): 89 s on 4 vCPUs (Intel Xeon).", "r²SCAN+rVV10 single point with band energies, 2 runs (8 atoms, 48 k-points): 17 s (bands at 3 k-points) and 43 s (bands at 54 k-points) on 4 vCPUs (Intel Xeon).", "r²SCAN+rVV10+SOC single point with band energies (8 atoms, 24 k-points, bands at 9 k-points): 1.7 min on 4 vCPUs (Intel Xeon).", "Together these used 24 vCPU-minutes."]}}